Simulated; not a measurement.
{"kind": "a ferroelectric domain wall in a random alloy", "material": "Al₀.₇₀₄Sc₀.₂₉₆N", "phase": "wurtzite (P6₃mc), whose non-polar parent has flat hexagonal layers. That phase is assumed, and needn't be the stable one, nor switch in practice", "condition": "on its own relaxed lattice", "wall": "180° wall on (21-30), an IDB* with a kink every 2½ cells, whose step moves those kinks", "method": "Plane-wave PAW DFT at 0 K, with no applied field and no zero-point energy, in the DFT code, whose builds are named with the runs below. The main method is r²SCAN+rVV10, on whose forces the structures were relaxed. The periodic cell has 216 sites and two walls, and is 29 Å long. It holds one random arrangement (number 3), with the guests spread evenly over the planes, and its lattice is the single domain's, relaxed in the host's shape. The wall's energy is the mean of four walls, from two cells in which the domains have changed places, so that the alloy's local preference for either domain cancels. One wall was then put at four places, 1.1 Å apart, which climbing elastic bands join. The learned potential PET-MAD proposed starts and steps. It relaxed 6 shaken copies of each single domain, 11 of each place of the wall and several starting paths for each band, and DFT tried the lowest. A copy of a single domain in which a row had reversed wasn't counted, though in a rich alloy one can be lower. The values in r²SCAN, PBEsol, LDA and HSE06 are single points on the main method's structures, stretched as each one's lattice of the pure host is, which tend to agree better than separate relaxations would. In a rich alloy the pure host's stretch leaves the other methods under stress. The DFT code's energies are on a shifted 2×2×1 k-mesh, at a cutoff of 540 eV (510 in HSE06). Its search for lower electronic states was on for each of those points, which were closed shells, without spin. Each step reverses only two columns, so its barrier goes by the few cations in those, and no mean is given.", "numerical_checks": "One arrangement in a small cell is only a sample. Along one series of AlScN the wall's energy strayed from a smooth trend by up to about 20%. Barriers hold only for the cell that is named, since in AlN eight lone defects' effects on one changed by 100% of their mean size, on average, in a cell of twice the area.", "series": ["The 180° wall on (21-30), an IDB* with a kink every 2½ cells, whose step moves those kinks, in AlN alloyed with Sc, in arrangement 3, changing the share of its Al that is replaced", "The 180° wall on (21-30), an IDB* with a kink every 2½ cells, whose step moves those kinks, in AlN with about 29% of its Al replaced, in arrangement 3, changing the guests"], "lab_check": "No measured barrier or binding energy was found, nor any directly measured wall energy, so those are unchecked. The main method met five of six marks on walls' structure and gap, which were set beforehand. At GaN's (10-10) wall one domain's Ga layers lie 7.5 pm along c from the other's N layers, against a measured 8 ± 1 (7% less), and the wall expands by 4.7 pm, against 0 ± 4, which is the miss (1.7% of the planes' spacing; Labat et al., doi:10.1021/acsnano.5b03857). That plane is lower than (11-20), as is seen. The gap there is unchanged within 0.4%, where luminescence suggests a fall of 0.55% (arXiv:1607.04036). That met its mark only barely, so small changes of a gap shouldn't be trusted. In GaN with 31% Sc, the steps between facing columns are 2% larger for the metals, and 15% smaller for N, than those imaged in a film that its authors modelled at that share (arXiv:2312.08645).", "wall_energy_mJ_per_m2": {"r²SCAN+rVV10": 177, "r²SCAN": 168, "PBEsol": 169, "LDA": 178, "HSE06": 166}, "agreement": "The methods agree on the sign of the wall's energy, and span 7% of the largest value.", "frame": "The wall lies in the xy plane, with the domain A above it and B below, and a step moves it upwards, so that B grows. From the non-polar parent, A's cations are shifted against its anions towards +x, and B's towards −x, and at a 90° wall both towards +z as well. A row is a line of atoms along x.", "steps": [{"band": 1, "cations_in_the_rows_that_reverse": {"Al": 3, "Sc": 1}, "barrier_upwards_and_downwards_eV": {"r²SCAN+rVV10": [0.55, 0.849], "r²SCAN": [0.562, 0.851], "PBEsol": [0.493, 0.755], "LDA": [0.512, 0.783], "HSE06": [0.541, 0.828]}}, {"band": 2, "cations_in_the_rows_that_reverse": {"Al": 3, "Sc": 1}, "barrier_upwards_and_downwards_eV": {"r²SCAN+rVV10": [0.88, 0.645], "r²SCAN": [0.883, 0.659], "PBEsol": [0.787, 0.576], "LDA": [0.81, 0.584], "HSE06": [0.871, 0.647]}}, {"band": 3, "cations_in_the_rows_that_reverse": {"Sc": 1, "Al": 3}, "barrier_upwards_and_downwards_eV": {"r²SCAN+rVV10": [0.808, 0.862], "r²SCAN": [0.82, 0.866], "PBEsol": [0.729, 0.774], "LDA": [0.747, 0.801], "HSE06": [0.808, 0.852]}}], "in_r²SCAN+rVV10": {"lattice_Å": {"a": 3.24, "c": 5.014}, "shift_between_the_domains_as_a_share_of_the_pure_host's": 0.924, "wall's_area_in_the_cell_Å2": 86.0, "pure_host's_wall_energy_mJ_per_m2": 292, "bonds_and_charges": {"about": "An ion's neighbours are the counter-ions within 1.27 times the mean of its three shortest bonds.", "in_a_single_domain": {"Sc": {"ions_by_number_of_neighbours": {"4": 32}, "shortest_mean_longest_bond_Å": [2.005, 2.071, 2.176], "least_and_most_Bader_charge": [1.86, 1.91]}, "N": {"least_and_most_Bader_charge": [-2.5, -1.98]}, "Al": {"ions_by_number_of_neighbours": {"4": 76}, "shortest_mean_longest_bond_Å": [1.849, 1.908, 2.007], "least_and_most_Bader_charge": [2.49, 2.5]}}, "within_2.9_Å_of_the_walls": {"Sc": {"ions_by_number_of_neighbours": {"4": 13, "5": 1}, "shortest_mean_longest_bond_Å": [1.998, 2.081, 2.576], "least_and_most_Bader_charge": [1.86, 1.9]}, "N": {"least_and_most_Bader_charge": [-2.5, -1.98]}, "Al": {"ions_by_number_of_neighbours": {"4": 34}, "shortest_mean_longest_bond_Å": [1.829, 1.904, 2.004], "least_and_most_Bader_charge": [2.49, 2.5]}}}}, "gap_on_the_k-mesh,_which_misses_Γ,_in_a_single_domain_and_with_the_walls_eV": {"r²SCAN+rVV10": [4.07, 3.95], "HSE06": [5.0, 4.84]}, "structure_in_r²SCAN+rVV10": {"about": "The atoms within 2.9 Å of the plane where the domains were joined, in Å.", "cell": [[10.027, 0.0, 0.0], [0.0, 8.573, 0.0], [-0.07, 3.099, 28.725]], "atoms": ["Sc -0.195 2.457 -2.880", "Al 4.519 2.463 -2.872", "N 7.770 2.583 -2.808", "Al 2.095 4.391 -2.541", "N 0.202 4.451 -2.523", "Al 7.156 4.304 -2.481", "N 5.275 4.144 -2.556", "Al -0.371 7.874 -1.839", "N 2.736 7.752 -1.848", "Al 4.611 7.968 -1.771", "N 7.772 7.819 -1.770", "Sc 2.318 1.141 -1.432", "N 0.129 1.058 -1.401", "Sc 7.169 1.204 -1.442", "N 4.891 1.262 -1.401", "Al -0.456 4.922 -0.838", "N 2.719 4.938 -0.855", "Sc 4.825 4.913 -0.702", "N 7.572 4.925 -0.704", "Al 2.118 6.658 -0.443", "N 0.194 6.634 -0.541", "Al 7.148 6.757 -0.374", "N 5.251 6.917 -0.357", "Al 0.216 1.804 0.322", "N 2.113 1.696 0.511", "Al 5.179 1.836 0.450", "N 7.085 1.898 0.466", "Sc 2.595 3.648 0.766", "N -0.321 3.610 0.527", "Al 7.742 3.636 0.716", "N 4.695 3.583 0.879", "Sc 0.087 7.392 1.373", "N 2.242 7.309 1.420", "Al 5.286 7.388 1.472", "N 7.269 7.383 1.447", "Al 2.784 0.540 1.796", "N -0.482 0.763 1.664", "Al 7.692 0.673 1.748", "N 4.691 0.582 1.813", "Sc 0.082 4.280 2.520", "N 2.151 4.349 2.637", "Al 5.287 4.280 2.508", "N 7.253 4.301 2.459", "Al 2.765 6.110 2.822", "Al 7.729 6.134 2.820", "N 4.697 6.110 2.801"]}, "run_times": ["r²SCAN+rVV10 relaxation of the unit cell, with starts or steps proposed by the learned potential PET-MAD, and its Berry phases (4 atoms): 26 s on 8 vCPUs (AMD EPYC).", "r²SCAN+rVV10 relaxations and elastic bands of a clean wall in the DFT code, with starts or steps proposed by the learned potential PET-MAD (108 atoms): 710 s on 8 vCPUs (AMD EPYC).", "r²SCAN+rVV10 single points, with a search for lower electronic states (108 atoms): 142 s on 8 vCPUs (AMD EPYC).", "r²SCAN+rVV10 relaxations of the alloy's two single domains, in the DFT code, with starts or steps proposed by the learned potential PET-MAD (216 atoms): 831 s on 16 vCPUs (Intel Xeon).", "r²SCAN+rVV10 relaxations of the alloy with the wall at one place, in the DFT code, with starts or steps proposed by the learned potential PET-MAD, 5 runs (216 atoms): 229 to 500 s each on 16 vCPUs (AMD EPYC, Intel Xeon).", "r²SCAN+rVV10 elastic bands of one step of the wall, in the DFT code, with starts or steps proposed by the learned potential PET-MAD, 3 runs (216 atoms): 1,030 to 1,480 s each on 16 vCPUs (AMD EPYC, Intel Xeon).", "r²SCAN+rVV10 single points, with a search for lower electronic states (216 atoms): 1,404 s on 16 vCPUs (AMD EPYC).", "r²SCAN relaxation of the unit cell, with starts or steps proposed by the learned potential PET-MAD, and its Berry phases (4 atoms): 22 s on 8 vCPUs (AMD EPYC).", "r²SCAN single points, with a search for lower electronic states (216 atoms): 2,118 s on 16 vCPUs (AMD EPYC 9755).", "PBEsol relaxation of the unit cell, with starts or steps proposed by the learned potential PET-MAD, and its Berry phases (4 atoms): 20 s on 8 vCPUs (AMD EPYC).", "PBEsol single points, with a search for lower electronic states (216 atoms): 370 s on 16 vCPUs (Intel Xeon).", "LDA relaxation of the unit cell, with starts or steps proposed by the learned potential PET-MAD, and its Berry phases (4 atoms): 17 s on 8 vCPUs (AMD EPYC).", "LDA single points, with a search for lower electronic states (216 atoms): 840 s on 16 vCPUs (Intel Xeon).", "HSE06 relaxation of the unit cell, with starts or steps proposed by the learned potential PET-MAD (4 atoms): 19 s on 8 vCPUs (AMD EPYC).", "HSE06 single points, with a search for lower electronic states (216 atoms): 7,747 s on 16 vCPUs (Intel Xeon)."]}